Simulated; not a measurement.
{"formula": "SiC", "space_group": "P3m1", "property": "point defect", "of": {"defect": "Al on Si's site", "site": ["Si", "1b", "1/3", "2/3", 0.1001]}, "method": {"name": "DD-RSH-CAM supercell at one k-point, with the atoms held where r²SCAN left them after a search in PBEsol, and corrected for its size", "program": "VASP 6.6.1, with our DFT code for the band gap and the permittivities, and pydefect 0.10.1 for the correction", "known_error": "Four deep acceptors' levels were 0.4 to 1.2 eV deeper than measured."}, "notes": ["The exact exchange is cut off at 7.6 Å, the radius of a sphere of the supercell's volume, but the nearest images lie only 9.2 Å apart. A bond's or an ion's electrons spread over an Å or two, so they partly exchange with their own copies, which lowers the valence band, and can put a level in DD-RSH-CAM too high in the gap by perhaps 0.2 eV.", "The remaining notes are on the crystal's structure and ground state.", "The gap in r²SCAN is typically 20 to 30% too narrow, by our tests."], "caution": "Some of these results are doubtful; see the notes after them.", "values": {"stable_charges": null, "transition_levels": null}, "structure": {"cell": {"a": 3.078, "c": 25.182}, "sites": [["Si", "1a", 0, 0, 0], ["Si", "1a", 0, 0, 0.2001], ["Si", "1a", 0, 0, 0.4001], ["Si", "1a", 0, 0, 0.6002], ["Si", "1b", "1/3", "2/3", 0.1001], ["Si", "1b", "1/3", "2/3", 0.5002], ["Si", "1b", "1/3", "2/3", 0.8001], ["Si", "1c", "2/3", "1/3", 0.3001], ["Si", "1c", "2/3", "1/3", 0.7], ["Si", "1c", "2/3", "1/3", 0.9001], ["C", "1a", 0, 0, 0.075], ["C", "1a", 0, 0, 0.275], ["C", "1a", 0, 0, 0.4751], ["C", "1a", 0, 0, 0.6752], ["C", "1b", "1/3", "2/3", 0.1753], ["C", "1b", "1/3", "2/3", 0.5754], ["C", "1b", "1/3", "2/3", 0.8753], ["C", "1c", "2/3", "1/3", 0.3753], ["C", "1c", "2/3", "1/3", 0.775], ["C", "1c", "2/3", "1/3", 0.9751]], "relaxed_in": "r²SCAN", "starting_structure": "a measured one from the Crystallography Open Database"}, "ground_state": {"method": "r²SCAN", "program": "our DFT code", "energy_above_hull_meV_per_atom": 0, "magnetic_order": "none"}, "notes_on_the_results": {"notes": ["Charges from +1 to −1 were calculated, in a supercell of 180 atoms whose images lie 9.2 Å apart. There, at one mean-value k-point, away from Γ, VASP relaxed ten defect structures with PBEsol, and then, with r²SCAN, the best at each charge that the defect held. A relaxation stops, often at its first step in the second functional, once it is predicted to gain under 4 meV more in the first or 8 meV in the second, and that gain is counted. One that runs out of steps may have up to 50 meV left. The size correction (after Kumagai and Oba) uses a static permittivity of 9.8 to 10.3 by axis. Of three sites it is on the one that is lowest at a charge of −1, by 0.06 and 0.08 eV in PBEsol. Its other charges were started only there, and on another site its levels may differ. Of the ten sites that Si has, only three were calculated.", "VASP then ran DD-RSH-CAM on three of the defect's structures and on the perfect cell, with the atoms held. Those are the states that were stable in r²SCAN or might become so, and the hybrid hasn't tested any other charge. The valence-band top is the perfect cell's highest level, moved by r²SCAN's step from its k-point to the true top, and the gap of 3.1 eV is DD-RSH-CAM's by our DFT code. DD-RSH-CAM's share of exact exchange falls from 100% at short range to 15% at long range, which is the inverse of the crystal's electronic permittivity, and is half way between at 0.3 Å.", "Its levels in DD-RSH-CAM aren't settled, since the exact exchange reaches too far for a supercell of this shape.", "Counting from the valence-band top, the study from r²SCAN's energies, in HSE06's gap of 2.9 eV, has (0/−1) at 0.51 eV. That puts (0/−1) 2.39 eV below HSE06's conduction-band bottom. That study's energy at a charge of 0 isn't plain r²SCAN's, whose self-interaction tends to spread a carrier. The trapped hole's energy is taken from its orbital, as calculated in the same structure without that carrier.", "These further numbers aren't settled. By DD-RSH-CAM's own states, at 0 and −1, (0/−1) lies 0.69 eV above the valence-band top.", "The remaining notes are on the crystal's structure and ground state.", "Another structure of this formula is level with the crystal within the error of its estimate. The estimate rests on a stored DFT result in VASP's r²SCAN, shifted by a fit to the scale of our DFT code's r²SCAN. Only the shift depends on a structure that a learned potential relaxed."]}, "run_times": {"this_property": ["Our DFT code, r²SCAN DFPT permittivity and Born charges with their ground state (20 atoms, 64 k-points, further k-points of its own for the field's response): 38 s on 16 vCPUs (AMD EPYC).", "Our DFT code, RPA@r²SCAN dielectric matrix at one q-point with its ground state (20 atoms, 9 k-points, 862 empty bands, 150 eV screening cutoff): 17 s on 16 vCPUs (AMD EPYC).", "Our DFT code, DD-RSH-CAM single point (20 atoms, 64 k-points): 38 s on 16 vCPUs (AMD EPYC).", "Our DFT code, r²SCAN single point (20 atoms, 64 k-points): 9 s on 4 vCPUs (AMD EPYC 7R13).", "Our DFT code, HSE06 single point (20 atoms, 64 k-points): 28 s on 16 vCPUs (AMD EPYC).", "Our DFT code, r²SCAN single point with band energies (20 atoms, 144 k-points, bands at 4 k-points): 10 s on 4 vCPUs (Intel Xeon 6975P-C).", "Our DFT code, r²SCAN DFPT Γ-point phonons, permittivity and Born charges with their ground state (20 atoms, 64 k-points, further k-points of its own for the field's response): 5 s on one H100 GPU.", "pydefect, finite-size charge corrections, 16 runs: 3 to 5 s each on 4 vCPUs, summing to 64 s.", "Its runs, timed or not, include those on the perfect crystal, and the semilocal search for the defect's structures."]}}